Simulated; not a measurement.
{"formula": "La2O2S", "space_group": "P-3m1", "property": "a calculation that gave no result", "of": {"calculation": "band gap's change with temperature"}, "method": {"name": "the non-adiabatic theory of Allen, Heine and Cardona, with r²SCAN's electrons and harmonic phonons from displaced atoms in a supercell", "program": "VASP 6.6.1, and our DFT code for the ground state and the response to a field"}, "notes": ["The remaining notes are on the crystal's structure and ground state.", "The gap in r²SCAN is typically 20 to 30% too narrow, by our tests."], "structure": {"cell": {"a": 4.059, "c": 6.963}, "sites": [["La", "2d", "1/3", "2/3", 0.2807], ["O", "2d", "1/3", "2/3", 0.6277], ["S", "1a", 0, 0, 0]], "relaxed_in": "r²SCAN", "starting_structure": "a measured one from the Crystallography Open Database"}, "ground_state": {"method": "r²SCAN", "program": "our DFT code", "energy_above_hull_meV_per_atom": 0, "magnetic_order": "none"}, "notes_on_the_results": {"notes": ["In VASP's runs for the vibrations, its electrons didn't reach self-consistency within our tolerance and number of steps."]}, "run_times": {"this_calculation": ["Our DFT code, r²SCAN single point, 8 runs (5 atoms): from 4 s (144 k-points) to 7 s (450 k-points) on 4 vCPUs, summing to 46 s.", "Our DFT code, r²SCAN DFPT permittivity and Born charges with their ground state (5 atoms, 144 k-points, further k-points of its own for the field's response): 10 s on 4 vCPUs (AMD EPYC).", "The learned potential PET-MAD, relaxation, and quasi-harmonic phonons in supercells (5-atom unit cell): 39 s on 4 vCPUs (AMD EPYC).", "Our DFT code, r²SCAN single point with band energies, 7 runs (5 atoms, 144 k-points): from 4 s (bands at 48 k-points) to 6 s (bands at 47 k-points) on 4 vCPUs, summing to 34 s.", "The learned potential PET-OMat, relaxation, and quasi-harmonic phonons in supercells (5-atom unit cell): 25 s on 4 vCPUs (AMD EPYC)."]}}